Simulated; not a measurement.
{"property": "hyperfine couplings of a paramagnetic defect, as ESR and ENDOR would see them", "host": "wurtzite AlN", "formula": "AlN", "defect": "C on a site of N next to C on a site of N", "symbol": "C_N–C_N", "charge": -1, "spin_S": "1/2", "method": "Every coupling is calculated by DFT, and not measured, in the plane-wave PAW program VASP 6.6.1 (a patched build), with the tensors as in Szász, Hornos, Marsman and Gali (Phys. Rev. B 88, 075202). Each is under its method's name: the screened hybrid HSE06; DD-PBE0, an unscreened hybrid with a share of 1/ε∞ = 0.236 of exact exchange (with ε∞ from r²SCAN in our DFT code); the meta-GGA r²SCAN; or the GGA PBEsol. With less exact exchange a trapped carrier tends to spread further. The cell has 160 sites, on r²SCAN's lattice from our DFT code, with the Γ point alone, a cutoff of 400 eV and the PAW files Al_GW, C and N. The starting structure and the spin came from an earlier search over sites, shapes and spins, in r²SCAN and HSE06 in our DFT code. HSE06 relaxed it at that spin, aiming at forces under 0.05 eV/Å. Each method was then made self-consistent at that one structure and spin, from HSE06's orbitals. To show the one k-point's error, which is probably smaller in the hybrids, PBEsol was also run on a 2×2×2 Monkhorst–Pack mesh. The contact term includes VASP's perturbative term for the core's polarisation at C and N, which VASP finds with a GGA's potential in every method. It leaves out the frozen core's polarisation at Al. The calculation is scalar-relativistic, with no spin–orbit coupling, and so has no g shift and no orbital term. It has no vibrations either. Nuclear spins, moments and abundances are from EasySpin's table, after Stone (IAEA INDC(NDS)-0658 and 0650).", "lab_check": "For nuclei other than transition-metal guests' own, the method passed its check against 73 measured couplings of 45 centres: HSE06's median error in a coupling's size was 7%, with 65 within 30%. DD-PBE0's was 7%, r²SCAN's 10% and PBEsol's 19%. HSE06's median error in 16 measured quadrupole couplings' sizes was 8%, and 58 of 71 centres had the point group of their source's model. Signs weren't checked, and many of the measured values were read from abstracts or from others' tables. Another 8 measured centres have no finished calculation.", "known_error": "In tests in HSE06 on a few centres, the largest coupling of the atom with the most spin changed by up to 7% in a cell twice as large (5 centres, in SiC, AlN, Si₃N₄ and HfO₂), by up to 3% with a higher cutoff and finer grids (9 centres), and by under 1% when relaxed further (10). In the first two of those tests, weaker couplings changed by up to 11% and 6%. All of those were at the Γ point. For five more centres in smaller cells of InGaZnO₄, In₂O₃ and ZnO, three of them at a mean-value point, the higher cutoff and finer grids changed none by over 4%. In narrower gaps the spin reaches further, and the errors are larger: for Se⁺ in Si, in PBEsol, 512 sites on a mesh changed the nearest Si's coupling by about 20%, and a weaker one by over a factor of two. Each PAW file was tested on a few small radicals or free ions, against all-electron X2C in PySCF in the same functional, with the coupling's operator by our own code. Each isotope below has VASP's error in a for the worst test with s-like spin, and for the worst with pure p or d spin, whose a comes from polarisation alone, where there was such a test. Those errors are percentages of the all-electron HSE06 value, and a positive one lies on the side away from zero. With p or d spin, much of r²SCAN's and PBEsol's difference from HSE06 in a is this error in the core's treatment, so b and the atoms' spins compare the functionals more fairly. The field gradients weren't tested in that way. Quadrupole couplings of B, Zn, Ga, Ge and In may be somewhat off. Searching 61 defects again, with three times the random moves, found a lower state at 7 of their 183 stable charges (4%).", "definitions": "Couplings are for H = S·A·I, with the state's whole spin S, and include the sign of the isotope's magnetic moment. The isotropic part a is the contact term. The axial part b is half of the dipolar principal value of largest size, so an axial tensor has a + 2b along its axis and a − b across it. At g = 2, 28.0 MHz splits a line by 1 mT. Vzz is the electric field gradient's principal value of largest size, and η is |Vxx − Vyy|/|Vzz|. In the methods other than HSE06, b and Vzz are from the principal values whose axes lie nearest to HSE06's. An atom's spin is the net spin, in electrons, of all the space that is nearer to it than to any other atom, so a vacancy's is shared among its neighbours. The parts by angular momentum are those within its PAW sphere, which misses much of a diffuse orbital and can take in some of a neighbour's. Places are in Å from the defect's middle. They and the axes are in the Cartesian frame of the primitive cell below. A small v is a vacancy.", "notes": ["The quadrupole coupling of Al may be somewhat too small, through its PAW file."], "structure_in_HSE06": {"in_words": "One C lies on a 4-fold site of N, with 4 Al at 1.91 to 1.97 Å. One C lies on a 4-fold site of N, with 4 Al at 1.91 to 1.96 Å. Those two atoms are 2.99 Å apart.", "atoms_as_element_x_y_z_spin": ["C 0.00 0.88 1.21 0.38", "C 0.00 -0.88 -1.21 0.36", "Al 1.58 -1.80 -0.65 0.00", "Al -1.58 -1.80 -0.65 0.00", "Al 0.00 -0.95 1.77 0.00", "Al 1.59 1.80 1.77 0.02", "Al -1.59 1.80 1.77 0.02", "Al 0.00 1.00 -0.75 0.04", "Al 0.00 -0.85 -3.17 0.05"]}, "spin_on_all_atoms_by_element": {"HSE06": {"Al": 0.14, "C": 0.74, "N": 0.11}, "DD-PBE0": {"Al": 0.15, "C": 0.74, "N": 0.11}, "r²SCAN": {"Al": 0.14, "C": 0.73, "N": 0.12}, "PBEsol": {"Al": 0.16, "C": 0.69, "N": 0.15}, "PBEsol on the mesh": {"Al": 0.16, "C": 0.69, "N": 0.15}}, "isotopes": {"¹³C": {"I": "1/2", "γ/2π_MHz/T": 10.708, "natural_abundance_percent": 1.07, "tests_on_radicals": {"with s-like spin": {"all_electron_a_in_HSE06_MHz": 288, "VASP's_error_percent": {"HSE06": 1, "r²SCAN": 9, "PBEsol": 5}}, "with pure p spin": {"all_electron_a_in_HSE06_MHz": 83.2, "VASP's_error_percent": {"HSE06": 5, "r²SCAN": 40, "PBEsol": 19}}, "VASP's_error_in_b_in_HSE06_percent": 3}}, "²⁷Al": {"I": "5/2", "γ/2π_MHz/T": 11.103, "Q_barn": 0.1466, "natural_abundance_percent": 100.0, "tests_on_radicals": {"with s-like spin": {"all_electron_a_in_HSE06_MHz": 640, "VASP's_error_percent": {"HSE06": -1, "r²SCAN": -5, "PBEsol": 0}}, "with pure p spin": {"all_electron_a_in_HSE06_MHz": -118, "VASP's_error_percent": {"HSE06": 4, "r²SCAN": 11, "PBEsol": -4}}, "VASP's_error_in_b_in_HSE06_percent": 0}}, "¹⁴N": {"I": "1", "γ/2π_MHz/T": 3.078, "Q_barn": 0.02044, "natural_abundance_percent": 99.632, "tests_on_radicals": {"with s-like spin": {"all_electron_a_in_HSE06_MHz": 127, "VASP's_error_percent": {"HSE06": 2, "r²SCAN": 13, "PBEsol": 5}}, "with pure p spin": {"all_electron_a_in_HSE06_MHz": 26.2, "VASP's_error_percent": {"HSE06": 6, "r²SCAN": 67, "PBEsol": 22}}, "VASP's_error_in_b_in_HSE06_percent": 3}}}, "about_the_shells": "No symmetry was imposed on the runs. The approximate point group has those of the crystal's operations that keep the nearby atoms within 0.07 Å (0.2 Å in a flexible network, if its bonds match), and the main spins and their couplings within 15%, in HSE06 or on a mesh if one was run. Spins and tensors are averaged over it, since the supercell and its k-point often have less symmetry than the defect. Where they split like nuclei by more than that, the group found is too low. A shell is the nuclei of one element that lie about as far from the defect's middle and whose principal values match within about 5% of the largest, by symmetry or by chance. Its values are their mean, and its place, neighbours and axis are those of one of them. Only the defect's own atoms, those with the most spin and the most strongly coupled are given, and none that lies nearly as close to the defect's image in the next cell. The values are for one frozen structure, whose spin can be gathered on fewer atoms than ESR finds. A real centre that hops or tunnels between like distortions shows their average, and one on another of the host's sites may differ.", "approximate_point_group": "Cs", "shells": [{"nucleus": "¹³C", "count": 1, "role": "the defect's own", "place_Å": "0.00 -0.88 -1.21", "from_the_nearest_atom_with_the_most_spin_Å": 2.99, "neighbours": "4 Al at 1.91 to 1.96 Å", "spin_on_each_atom": {"HSE06": 0.36, "DD-PBE0": 0.36, "r²SCAN": 0.356, "PBEsol": 0.335, "PBEsol on the mesh": 0.336}, "spin_in_its_sphere_in_HSE06": {"s": 0.013, "p": 0.195}, "isotropic_a_MHz": {"HSE06": 44.3, "DD-PBE0": 43.6, "r²SCAN": 64.1, "PBEsol": 37.4, "PBEsol on the mesh": 37.7}, "core's_part_of_a_in_HSE06_MHz": -38.5, "axial_b_MHz": {"HSE06": 34.1, "DD-PBE0": 34.1, "r²SCAN": 34.5, "PBEsol": 30.9, "PBEsol on the mesh": 31.0}, "principal_values_in_HSE06_MHz": [113, 10.5, 9.74], "axis_of_b_in_HSE06": "0.00 0.58 0.81"}, {"nucleus": "¹³C", "count": 1, "role": "the defect's own and the one with the most spin in HSE06", "place_Å": "0.00 0.88 1.21", "neighbours": "4 Al at 1.91 to 1.97 Å", "spin_on_each_atom": {"HSE06": 0.385, "DD-PBE0": 0.384, "r²SCAN": 0.379, "PBEsol": 0.351, "PBEsol on the mesh": 0.353}, "spin_in_its_sphere_in_HSE06": {"s": 0.012, "p": 0.209}, "isotropic_a_MHz": {"HSE06": 36.9, "DD-PBE0": 36.2, "r²SCAN": 58.3, "PBEsol": 31.4, "PBEsol on the mesh": 31.1}, "core's_part_of_a_in_HSE06_MHz": -41.5, "axial_b_MHz": {"HSE06": 36.6, "DD-PBE0": 36.5, "r²SCAN": 36.8, "PBEsol": 32.6, "PBEsol on the mesh": 32.7}, "principal_values_in_HSE06_MHz": [110, 0.68, 0.05], "axis_of_b_in_HSE06": "0.00 0.55 0.84"}, {"nucleus": "²⁷Al", "count": 1, "place_Å": "0.00 -0.85 -3.17", "from_the_nearest_atom_with_the_most_spin_Å": 4.71, "neighbours": "3 N at 1.90 to 1.91 Å and 1 C at 1.96 Å", "spin_on_each_atom": {"HSE06": 0.049, "DD-PBE0": 0.049, "r²SCAN": 0.049, "PBEsol": 0.047, "PBEsol on the mesh": 0.047}, "spin_in_its_sphere_in_HSE06": {"s": 0.008, "p": 0.022, "d": 0.008}, "isotropic_a_MHz": {"HSE06": 65.8, "DD-PBE0": 66.4, "r²SCAN": 66.6, "PBEsol": 61.9, "PBEsol on the mesh": 63.1}, "axial_b_MHz": {"HSE06": 10.3, "DD-PBE0": 10.3, "r²SCAN": 10.2, "PBEsol": 9.75, "PBEsol on the mesh": 9.68}, "principal_values_in_HSE06_MHz": [86.4, 55.6, 55.5], "axis_of_b_in_HSE06": "0.00 -0.17 0.99", "quadrupole_coupling_eQVzz/h_MHz": {"HSE06": 1.36, "DD-PBE0": 1.36, "r²SCAN": 1.33, "PBEsol": 1.31, "PBEsol on the mesh": 1.45}, "η_in_HSE06": 0.94}, {"nucleus": "²⁷Al", "count": 1, "place_Å": "0.00 1.00 -0.75", "from_the_nearest_atom_with_the_most_spin_Å": 1.97, "neighbours": "2 N at 1.89 Å and 2 C at 1.94 to 1.97 Å", "spin_on_each_atom": {"HSE06": 0.037, "DD-PBE0": 0.037, "r²SCAN": 0.036, "PBEsol": 0.042, "PBEsol on the mesh": 0.042}, "spin_in_its_sphere_in_HSE06": {"s": -0.006, "p": 0.029, "d": 0.017}, "isotropic_a_MHz": {"HSE06": -63.6, "DD-PBE0": -63.0, "r²SCAN": -45.7, "PBEsol": -29.7, "PBEsol on the mesh": -29.9}, "axial_b_MHz": {"HSE06": 13.9, "DD-PBE0": 13.9, "r²SCAN": 12.9, "PBEsol": 12.1, "PBEsol on the mesh": 12.1}, "principal_values_in_HSE06_MHz": [-77.7, -77.2, -35.8], "axis_of_b_in_HSE06": "0.00 0.58 0.82", "quadrupole_coupling_eQVzz/h_MHz": {"HSE06": -4.29, "DD-PBE0": -4.29, "r²SCAN": -3.98, "PBEsol": -3.53, "PBEsol on the mesh": -3.69}, "η_in_HSE06": 0.88}, {"nucleus": "²⁷Al", "count": 2, "place_Å": "1.59 1.80 1.77", "from_the_nearest_atom_with_the_most_spin_Å": 1.92, "neighbours": "3 N at 1.89 to 1.92 Å and 1 C at 1.92 Å", "spin_on_each_atom": {"HSE06": 0.023, "DD-PBE0": 0.023, "r²SCAN": 0.021, "PBEsol": 0.023, "PBEsol on the mesh": 0.023}, "spin_in_its_sphere_in_HSE06": {"s": 0.001, "p": 0.007, "d": 0.005}, "isotropic_a_MHz": {"HSE06": 9.4, "DD-PBE0": 9.69, "r²SCAN": 7.26, "PBEsol": 10.1, "PBEsol on the mesh": 10.2}, "axial_b_MHz": {"HSE06": 4.69, "DD-PBE0": 4.7, "r²SCAN": 4.5, "PBEsol": 4.35, "PBEsol on the mesh": 4.37}, "principal_values_in_HSE06_MHz": [18.8, 4.98, 4.43], "axis_of_b_in_HSE06": "0.96 0.29 0.03", "quadrupole_coupling_eQVzz/h_MHz": {"HSE06": -6.24, "DD-PBE0": -6.25, "r²SCAN": -6.2, "PBEsol": -6.12, "PBEsol on the mesh": -5.99}, "η_in_HSE06": 0.63}, {"nucleus": "²⁷Al", "count": 2, "place_Å": "-1.58 -1.80 -0.65", "from_the_nearest_atom_with_the_most_spin_Å": 3.63, "neighbours": "3 N at 1.90 to 1.91 Å and 1 C at 1.91 Å", "spin_on_each_atom": {"HSE06": 0.002, "DD-PBE0": 0.002, "r²SCAN": 0.002, "PBEsol": 0.004, "PBEsol on the mesh": 0.004}, "spin_in_its_sphere_in_HSE06": {"s": -0.002, "p": -0.002, "d": 0.002}, "isotropic_a_MHz": {"HSE06": -16.4, "DD-PBE0": -16.3, "r²SCAN": -17.9, "PBEsol": -13.8, "PBEsol on the mesh": -13.8}, "axial_b_MHz": {"HSE06": 0.66, "DD-PBE0": 0.66, "r²SCAN": 0.68, "PBEsol": 0.59, "PBEsol on the mesh": 0.61}, "principal_values_in_HSE06_MHz": [-17.3, -16.8, -15.1], "axis_of_b_in_HSE06": "0.48 0.70 0.53", "quadrupole_coupling_eQVzz/h_MHz": {"HSE06": -8.02, "DD-PBE0": -8.02, "r²SCAN": -7.91, "PBEsol": -7.77, "PBEsol on the mesh": -7.65}, "η_in_HSE06": 0.14}, {"nucleus": "²⁷Al", "count": 1, "place_Å": "0.00 -0.95 1.77", "from_the_nearest_atom_with_the_most_spin_Å": 1.91, "neighbours": "1 C at 1.91 Å and 3 N at 1.91 to 1.93 Å", "spin_on_each_atom": {"HSE06": 0.001, "DD-PBE0": 0.001, "r²SCAN": 0.001, "PBEsol": 0.004, "PBEsol on the mesh": 0.004}, "spin_in_its_sphere_in_HSE06": {"s": 0.001, "p": 0.001, "d": 0.002}, "isotropic_a_MHz": {"HSE06": 9.98, "DD-PBE0": 10.1, "r²SCAN": 10.0, "PBEsol": 10.9, "PBEsol on the mesh": 11.4}, "axial_b_MHz": {"HSE06": 1.96, "DD-PBE0": 1.97, "r²SCAN": 1.9, "PBEsol": 1.82, "PBEsol on the mesh": 1.82}, "principal_values_in_HSE06_MHz": [13.9, 8.07, 7.97], "axis_of_b_in_HSE06": "0.00 0.77 -0.63", "quadrupole_coupling_eQVzz/h_MHz": {"HSE06": -7.81, "DD-PBE0": -7.83, "r²SCAN": -7.75, "PBEsol": -7.65, "PBEsol on the mesh": -7.69}, "η_in_HSE06": 0.75}, {"nucleus": "¹⁴N", "count": 2, "place_Å": "1.57 1.81 3.69", "from_the_nearest_atom_with_the_most_spin_Å": 3.08, "neighbours": "4 Al at 1.88 to 1.92 Å", "spin_on_each_atom": {"HSE06": 0.023, "DD-PBE0": 0.023, "r²SCAN": 0.025, "PBEsol": 0.027, "PBEsol on the mesh": 0.026}, "spin_in_its_sphere_in_HSE06": {"s": 0.002, "p": 0.016}, "isotropic_a_MHz": {"HSE06": 3.73, "DD-PBE0": 3.7, "r²SCAN": 4.43, "PBEsol": 3.31, "PBEsol on the mesh": 3.32}, "core's_part_of_a_in_HSE06_MHz": -1.15, "axial_b_MHz": {"HSE06": 1.28, "DD-PBE0": 1.27, "r²SCAN": 1.39, "PBEsol": 1.39, "PBEsol on the mesh": 1.39}, "principal_values_in_HSE06_MHz": [6.28, 2.47, 2.43], "axis_of_b_in_HSE06": "0.55 0.22 0.81", "quadrupole_coupling_eQVzz/h_MHz": {"HSE06": -0.06, "DD-PBE0": -0.05, "r²SCAN": -0.06, "PBEsol": -0.07, "PBEsol on the mesh": -0.07}}], "agreement_between_methods": {"about": "Each is against HSE06. The overlap is 1 − Σ|s − s′|/Σ(|s| + |s′|) over all atoms, and is 1 where their spins are the same. The counts and the mean are over the shells above that have a principal value of 5 MHz or more in HSE06, and the mean is of the changes' sizes, in the principal value whose axis lies nearest to that of HSE06's largest. DD-PBE0 has nearly HSE06's share of exact exchange in this host, so their agreement is little test.", "DD-PBE0": {"overlap_of_the_atoms'_spins": 1.0, "shells_with_the_same_sign_of_a": "8 of 8", "same_strongest_shell": true, "mean_change_in_the_largest_principal_value_percent": 1}, "r²SCAN": {"overlap_of_the_atoms'_spins": 0.98, "shells_with_the_same_sign_of_a": "8 of 8", "same_strongest_shell": true, "mean_change_in_the_largest_principal_value_percent": 13}, "PBEsol": {"overlap_of_the_atoms'_spins": 0.94, "shells_with_the_same_sign_of_a": "8 of 8", "same_strongest_shell": true, "mean_change_in_the_largest_principal_value_percent": 12}}, "host_crystal": {"space_group": "P6_3mc", "primitive_cell_Å": ["3.1071 0.0000 0.0000", "-1.5536 2.6908 0.0000", "0.0000 0.0000 4.9789"], "supercell_matrix": [[-4, 0, 0], [1, -2, 2], [2, 5, 0]], "nearest_image_Å": 12.4}, "run_times": ["a rough start in PBEsol or PBEsol+U, an HSE06 relaxation, and the couplings in HSE06 and then in the three other methods, and in PBEsol on a mesh, in VASP (160 atoms): 3,253 s on 16 vCPUs (AMD EPYC)."]}